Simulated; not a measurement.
{"title": "Pb (adatom) + Si (top layer) → Pb (top layer) + Si (adatom), on Si(001)-2×1, strained by −3.0% in its plane, with its path", "sort": "an adatom's exchange into the top layer", "process": "epitaxy on Si from the vapour, or its doping, pretreatment or contamination", "equation": "Pb (adatom) + Si (top layer) → Pb (top layer) + Si (adatom)", "surface": "Si(001)-2×1, strained by −3.0% in its plane: rows of dimers, eight to a cell. It is clean. Before the step it holds one adatom, in the lowest place that was found outside the top layer. The displaced atom ends wherever the lowest path that was found leaves it, which needn't be its own lowest place.", "series": [{"series": "an adatom's exchange into the top layer, as the dopant changes (crystal: Si; face: (001)-2×1; cover: none; strain: strained by −3.0% in its plane)", "what_changes": "the dopant", "here": "Pb"}, {"series": "an adatom's exchange into the top layer, as the strain changes (dopant: Pb; crystal: Si; face: (001)-2×1; cover: none)", "what_changes": "the strain", "here": "strained by −3.0% in its plane"}], "method": {"slab": "The slab has 7 atomic layers, and was built, before its strain, at the bulk's r²SCAN+rVV10 lattice constants. Its lowest two layers are held, as is the underside's ending of H. The top's reconstruction and cover were chosen, and weren't tested against others. For this record DFT relaxed all but the 64 held atoms of the slab's 145 (PbSi₁₁₂H₃₂), in a periodic cell of 14.91 by 14.91 Å at 90° (2.22 nm²) that is 25 Å high.", "dft": "Plane-wave PAW DFT in our DFT code, with a cutoff of 510 eV (around which the plane waves fade out), the single k-point (0.25, 0.25), Gaussian smearing of 0.02 eV and a dipole correction. Structures were converged on r²SCAN+rVV10's own forces, to 0.03 eV/Å unless a doubt says otherwise, by our optimiser, in which a learned potential only chooses the next point. Each energy is then a single point with a search for lower electronic states, magnetic ones included. The values in HSE06-D3(BJ), rev-vdW-DF2 and RPBE are such single points on r²SCAN+rVV10's structures, and not those methods' own minima or saddles. RPBE has no dispersion term, so can put a state that dispersion binds, as it does a large adsorbed molecule, far too high.", "search": "Paths were searched with the potential PET-MAD (PET-MAD-S 1.6, learned from r²SCAN without spin), with D3(BJ) added. It relaxed 32 chains of images to 8 given ends, and found 29 paths, repeats included. 7 of the lowest paths were then tried in DFT. The record gives one that runs downhill from the gas if there is one, and otherwise the lowest, preferring those without side reactions. Each saddle has a negative curvature in DFT, and was followed down on both sides. A lower path, or another reaction altogether, may exist.", "zero_point_terms": "They are harmonic, from the vibrations of 6 atoms at and around the reacting bonds, with all the others held. Each is for r²SCAN+rVV10's own states, and needn't suit a method whose value is between others. ", "warnings": "The optimiser's points go through the program's interface for dynamics, which can warn of a trajectory's energy whenever the search jumps to an unrelated structure. A real change of electronic state at a given structure shows against its single point, and is then listed as a doubt."}, "known_errors": ["This sort of step hasn't been checked against measurements. Where 17 of our saddles' energies from the gas were set against experiments, mostly for small molecules on silicon and metals, r²SCAN+rVV10 was off by 0.38 eV on average (70% of their mean size), and too low in 16. On the same structures the error was 0.30 eV (55%) in rev-vdW-DF2, 0.28 eV (51%) in RPBE.", "In 94 random steps of this kind, a second search with two to four times the tries found a path more than 0.1 eV lower, or one with no barrier, in 6, where barriers averaged 1.0 eV. Six slower ones hadn't ended, and neither search can find a mechanism that wasn't among its routes.", "On our structures, mostly of non-metals, VASP's single points repeated 133 of r²SCAN+rVV10's barriers to 0.008 eV on average (1% of their mean size), and 159 reaction energies to 0.012 eV (1%). A finer k-mesh moved such values by under 0.01 eV on average (under 1%), and by 0.17 eV at most.", "Energies are electronic ones, extrapolated to no smearing, with no zero-point, thermal or entropy terms and no spin–orbit coupling. They hold for this slab and coverage, and the slab's size wasn't varied for this case."], "doubts": ["Some of these results are doubtful; see the notes after them."], "reacting_bonds": {"site_and_mechanism": "the Pb adatom takes a top Si atom's place, and pushes it out onto the surface"}, "outcome": "6 saddles were found on the path.", "values": [{"quantity": "barrier", "definition": "The energy of saddle 5 less that of the surface before the step. It's the path's largest rise from a minimum to a later saddle.", "eV": {"r²SCAN+rVV10": 1.41, "HSE06-D3(BJ)": 1.56, "rev-vdW-DF2": 1.37, "RPBE": 1.37}, "agreement": "The slab's 3 methods with dispersion span 0.19 eV, or 13% of r²SCAN+rVV10's value.", "zero_point_term_to_add_eV": {"r²SCAN+rVV10": -0.02}}, {"quantity": "reverse barrier", "definition": "The energy of saddle 5 less that of the path's end. It's the largest such rise on the way back from the path's end.", "eV": {"r²SCAN+rVV10": 0.99, "HSE06-D3(BJ)": 1.1, "rev-vdW-DF2": 0.94, "RPBE": 0.89}, "agreement": "The slab's 3 methods with dispersion span 0.16 eV, or 16% of r²SCAN+rVV10's value.", "zero_point_term_to_add_eV": {"r²SCAN+rVV10": -0.01}}, {"quantity": "reaction energy", "definition": "The energy of the path's end less that of the surface before the step. It's negative where the step releases energy. The product is the minimum in which this path ends, and may not be the lowest.", "eV": {"r²SCAN+rVV10": 0.42, "HSE06-D3(BJ)": 0.46, "rev-vdW-DF2": 0.42, "RPBE": 0.48}, "agreement": "The slab's 3 methods with dispersion agree on the sign, and span 0.04 eV, or 10% of r²SCAN+rVV10's value. RPBE, without dispersion, has the same sign as r²SCAN+rVV10.", "zero_point_term_to_add_eV": {"r²SCAN+rVV10": -0.01}}], "rate_constants": {"about": "log₁₀ of rates in s⁻¹ over one saddle at one site, by harmonic transition-state theory. Each takes its method's energies, and r²SCAN+rVV10's quantum vibrations of the atoms that the zero-point terms cover, with those under 50 cm⁻¹ raised to that. The spread is that of the methods with dispersion. It isn't the whole error, since tunnelling, other paths, anharmonic motion and the other atoms' entropy are left out. None is given where a barrier is too low for the theory, or from a molecule that the method binds by under 3kT. They haven't been checked against measurements, and aren't rates of growth or etching.", "tables": [{"of": "From the surface before the step over saddle 5. ", "rates": [{"celsius": 400, "log10_per_second": {"r²SCAN+rVV10": 2.4, "HSE06-D3(BJ)": 1.3, "rev-vdW-DF2": 2.7, "RPBE": 2.7}, "spread_in_decades": 1.4}, {"celsius": 600, "log10_per_second": {"r²SCAN+rVV10": 4.8, "HSE06-D3(BJ)": 3.9, "rev-vdW-DF2": 5.1, "RPBE": 5.0}, "spread_in_decades": 1.2}, {"celsius": 800, "log10_per_second": {"r²SCAN+rVV10": 6.3, "HSE06-D3(BJ)": 5.6, "rev-vdW-DF2": 6.5, "RPBE": 6.5}, "spread_in_decades": 0.9}, {"celsius": 1000, "log10_per_second": {"r²SCAN+rVV10": 7.4, "HSE06-D3(BJ)": 6.8, "rev-vdW-DF2": 7.5, "RPBE": 7.5}, "spread_in_decades": 0.7}]}, {"of": "Backwards from the path's end over saddle 5.", "rates": [{"celsius": 400, "log10_per_second": {"r²SCAN+rVV10": 5.5, "HSE06-D3(BJ)": 4.6, "rev-vdW-DF2": 5.8, "RPBE": 6.2}, "spread_in_decades": 1.2}, {"celsius": 600, "log10_per_second": {"r²SCAN+rVV10": 7.2, "HSE06-D3(BJ)": 6.5, "rev-vdW-DF2": 7.4, "RPBE": 7.7}, "spread_in_decades": 0.9}, {"celsius": 800, "log10_per_second": {"r²SCAN+rVV10": 8.2, "HSE06-D3(BJ)": 7.7, "rev-vdW-DF2": 8.5, "RPBE": 8.7}, "spread_in_decades": 0.8}, {"celsius": 1000, "log10_per_second": {"r²SCAN+rVV10": 9.0, "HSE06-D3(BJ)": 8.5, "rev-vdW-DF2": 9.2, "RPBE": 9.4}, "spread_in_decades": 0.7}]}]}, "notes": ["HSE06-D3(BJ)'s values are less sure, since the program warned of the surface before the step, saddle 1, saddle 2, saddle 3, saddle 4, saddle 5, saddle 6 and the path's end (dispersion reference change)."], "states": {"about": "All of these are r²SCAN+rVV10's, unless a key names another method. An atom's number is its place in the cell, and a bonded neighbour is any atom within about 1.3 times the sum of the covalent radii, which at a saddle can be a mere contact. Energies count from the surface before the step, with any arriving gas far away. An imaginary wavenumber is from DFT's curvature along a direction that the optimiser's model gave, so its size is a lower limit. Bader's charges are left out where their basins were doubtful, and on a slab with covalent bonds between like atoms, where their signs can mislead. Löwdin's are on another scale, and are too positive by the electrons that their orbitals miss, as their mean shows. Atoms' moments are Hirshfeld's. A slab's gap and edges are those of the whole thin slab at its k-points, surface states and underside included, so they aren't the material's own. Those points omit Γ, so they can overstate even the slab's gap, and serve only to compare states. The dipole is the whole cell's, and is positive where its positive end is on top.", "in_order": [{"state": "the surface before the step", "is": "a minimum", "energy_eV": 0.0, "bonded_neighbours_Å": {"Si11": "Si12 2.34, Si27 2.35, Si23 2.39, Pb145 2.87", "Pb145": "Si7 2.72, Si11 2.87, Si23 2.98"}, "loewdin_charges_e": {"Si11": -0.11, "Pb145": 0.34, "mean of all atoms": 0.04}, "gap_eV": {"r²SCAN+rVV10": 0.73, "HSE06-D3(BJ)": 1.09}, "band_edges_from_the_vacuum_eV": {"r²SCAN+rVV10": {"highest_filled": -5.09, "lowest_empty": -4.35}, "HSE06-D3(BJ)": {"highest_filled": -5.22, "lowest_empty": -4.13}}, "dipole_e_Å": 0.01}, {"state": "the path's start", "is": "a minimum", "energy_eV": 0.0}, {"state": "saddle 1", "is": "a saddle", "energy_eV": 0.45, "imaginary_wavenumber_per_cm": 100, "bonded_neighbours_Å": {"Si11": "Si27 2.35, Si12 2.36, Si23 2.37, Pb145 3.15", "Pb145": "Si6 3.06, Si11 3.15, Si22 3.17, Si23 3.21, Si7 3.27"}, "loewdin_charges_e": {"Si11": -0.14, "Pb145": 0.39, "mean of all atoms": 0.04}, "moments_muB": {"cell": 0.0, "Si7": -0.16, "Si10": 0.16}, "gap_eV": {"r²SCAN+rVV10": 0.55, "HSE06-D3(BJ)": 0.83}, "dipole_e_Å": -0.01}, {"state": "intermediate 1", "is": "a minimum", "energy_eV": 0.0, "other_bonds_since_the_reactants": "Si6–Pb145, Si10–Pb145 and Si22–Pb145 formed, and Si7–Pb145, Si11–Pb145 and Si23–Pb145 parted"}, {"state": "saddle 2", "is": "a saddle", "energy_eV": 0.75, "imaginary_wavenumber_per_cm": 28, "bonded_neighbours_Å": {"Si11": "Si27 2.33, Si23 2.33, Si12 2.41, Pb145 2.83", "Pb145": "Si10 2.83, Si11 2.83"}, "loewdin_charges_e": {"Si11": 0.04, "Pb145": 0.47, "mean of all atoms": 0.04}, "moments_muB": {"cell": 0.0, "Si12": -0.28, "Pb145": 0.16}, "gap_eV": {"r²SCAN+rVV10": 0.26, "HSE06-D3(BJ)": 0.44}, "dipole_e_Å": -0.02, "other_bonds_since_the_reactants": "Si10–Pb145 formed, and Si7–Pb145 parted"}, {"state": "intermediate 2", "is": "a minimum", "energy_eV": 0.75, "other_bonds_since_the_reactants": "Si10–Pb145 formed, and Si7–Pb145 parted"}, {"state": "saddle 3", "is": "a saddle", "energy_eV": 1.26, "imaginary_wavenumber_per_cm": 54, "bonded_neighbours_Å": {"Si11": "Si12 2.21, Si24 2.90, Si28 2.91, Pb145 2.63", "Pb145": "Si11 2.63, Si23 2.80, Si27 2.80"}, "loewdin_charges_e": {"Si11": 0.28, "Pb145": 0.17, "mean of all atoms": 0.04}, "gap_eV": {"r²SCAN+rVV10": 0.83, "HSE06-D3(BJ)": 1.23}, "dipole_e_Å": -0.08, "other_bonds_since_the_reactants": "Si11–Si24, Si11–Si28 and Si27–Pb145 formed, and Si7–Pb145, Si11–Si23 and Si11–Si27 parted"}, {"state": "intermediate 3", "is": "a minimum", "energy_eV": 1.06, "other_bonds_since_the_reactants": "Si11–Si24, Si11–Si28 and Si27–Pb145 formed, and Si7–Pb145, Si11–Si23 and Si11–Si27 parted"}, {"state": "saddle 4", "is": "a saddle", "energy_eV": 1.31, "imaginary_wavenumber_per_cm": 122, "bonded_neighbours_Å": {"Si11": "Si12 2.21, Si24 2.42, Si8 2.93, Pb145 2.78", "Pb145": "Si23 2.73, Si11 2.78, Si27 2.79"}, "loewdin_charges_e": {"Si11": 0.19, "Pb145": 0.12, "mean of all atoms": 0.04}, "gap_eV": {"r²SCAN+rVV10": 0.77, "HSE06-D3(BJ)": 1.17}, "dipole_e_Å": -0.09, "other_bonds_since_the_reactants": "Si7–Si35, Si8–Si11, Si11–Si24 and Si27–Pb145 formed, and Si7–Pb145, Si11–Si23 and Si11–Si27 parted"}, {"state": "intermediate 4", "is": "a minimum", "energy_eV": 1.16, "other_bonds_since_the_reactants": "Si7–Si35, Si8–Si11, Si11–Si24 and Si27–Pb145 formed, and Si7–Pb145, Si11–Si23 and Si11–Si27 parted"}, {"state": "saddle 5", "is": "a saddle", "energy_eV": 1.41, "imaginary_wavenumber_per_cm": 157, "bonded_neighbours_Å": {"Si11": "Si12 2.23, Si8 2.46, Si24 2.63, Pb145 2.85", "Pb145": "Si23 2.74, Si27 2.79, Si11 2.85"}, "loewdin_charges_e": {"Si11": 0.1, "Pb145": 0.16, "mean of all atoms": 0.04}, "moments_muB": {"cell": 0.0, "Si12": -0.26}, "gap_eV": {"r²SCAN+rVV10": 0.34, "HSE06-D3(BJ)": 0.58}, "dipole_e_Å": -0.05, "other_bonds_since_the_reactants": "Si8–Si11, Si11–Si24 and Si27–Pb145 formed, and Si7–Pb145, Si11–Si23 and Si11–Si27 parted"}, {"state": "intermediate 5", "is": "a minimum", "energy_eV": 0.84, "other_bonds_since_the_reactants": "Si7–Si35, Si8–Si11, Si12–Pb145 and Si27–Pb145 formed, and Si7–Pb145, Si11–Si23 and Si11–Si27 parted"}, {"state": "saddle 6", "is": "a saddle", "energy_eV": 1.07, "imaginary_wavenumber_per_cm": 118, "bonded_neighbours_Å": {"Si11": "Si12 2.35, Si8 2.53", "Pb145": "Si23 2.75, Si27 2.78, Si12 2.91"}, "loewdin_charges_e": {"Si11": 0.11, "Pb145": 0.1, "mean of all atoms": 0.04}, "gap_eV": {"r²SCAN+rVV10": 0.58, "HSE06-D3(BJ)": 0.96}, "dipole_e_Å": -0.12, "other_bonds_since_the_reactants": "Si7–Si35, Si8–Si11, Si12–Pb145 and Si27–Pb145 formed, and Si7–Pb145, Si11–Si23, Si11–Si27 and Si11–Pb145 parted"}, {"state": "the path's end", "is": "a minimum", "energy_eV": 0.42, "bonded_neighbours_Å": {"Si11": "Si12 2.35, Si8 2.38, Si24 2.43", "Pb145": "Si23 2.74, Si27 2.74, Si12 2.79"}, "loewdin_charges_e": {"Si11": 0.04, "Pb145": 0.07, "mean of all atoms": 0.04}, "gap_eV": {"r²SCAN+rVV10": 0.66, "HSE06-D3(BJ)": 1.04}, "dipole_e_Å": -0.09, "other_bonds_since_the_reactants": "Si8–Si11, Si11–Si24, Si12–Pb145 and Si27–Pb145 formed, and Si7–Pb145, Si11–Si23, Si11–Si27 and Si11–Pb145 parted"}]}, "structures": {"about": "Positions in Å of the reacting groups and the atoms that hold them, with the vacuum along +z. The slab is periodic in its plane, so two bonded atoms may be printed a cell apart. The minima and saddles are r²SCAN+rVV10's.", "the path's start": "Si6 3.25 3.76 15.48; Si7 8.21 3.79 15.23; Si8 10.63 3.75 15.56; Si10 2.76 7.47 14.71; Si11 8.02 7.38 15.33; Si12 10.28 7.41 14.69; Si22 3.66 5.50 13.93; Si23 7.59 5.59 13.80; Si24 11.13 5.41 13.97; Si27 7.49 9.24 13.98; Si28 11.09 9.44 14.00; Pb145 6.37 5.34 16.51", "saddle 1": "Si6 3.28 3.74 15.34; Si7 8.05 3.84 15.04; Si8 10.47 3.78 15.60; Si10 3.11 7.34 15.03; Si11 7.90 7.44 15.36; Si12 10.18 7.44 14.72; Si22 3.62 5.48 13.76; Si23 7.57 5.71 13.77; Si24 11.06 5.45 14.02; Si27 7.52 9.27 13.93; Si28 11.10 9.43 14.01; Pb145 5.56 5.55 16.27", "saddle 2": "Si6 3.26 3.77 15.47; Si7 8.51 3.67 14.73; Si8 10.70 3.76 15.51; Si10 3.08 7.46 14.94; Si11 8.14 7.43 15.12; Si12 10.53 7.45 15.45; Si22 3.64 5.46 13.87; Si23 7.54 5.57 13.84; Si24 11.03 5.61 14.05; Si27 7.52 9.30 13.88; Si28 11.02 9.32 14.06; Pb145 5.56 7.18 16.26", "saddle 3": "Si6 3.20 3.73 15.51; Si7 8.47 3.70 14.70; Si8 10.66 3.78 15.46; Si10 2.79 7.46 14.71; Si11 9.49 7.45 15.52; Si12 11.70 7.46 15.43; Si22 3.66 5.47 13.96; Si23 7.53 5.66 13.93; Si24 11.11 5.59 13.99; Si27 7.53 9.24 13.93; Si28 11.12 9.33 13.99; Pb145 6.91 7.45 15.99", "saddle 4": "Si6 3.21 3.71 15.51; Si7 8.36 3.64 14.62; Si8 10.52 3.91 15.48; Si10 2.78 7.45 14.71; Si11 10.18 6.81 15.72; Si12 12.22 7.46 15.16; Si22 3.65 5.46 13.96; Si23 7.48 5.57 13.80; Si24 11.06 5.56 13.84; Si27 7.55 9.12 14.02; Si28 11.16 9.33 14.03; Pb145 7.44 7.17 16.01", "saddle 5": "Si6 3.21 3.71 15.51; Si7 8.30 3.62 14.68; Si8 10.49 3.87 15.40; Si10 2.73 7.45 14.72; Si11 10.27 6.16 16.27; Si12 11.60 7.50 15.09; Si22 3.62 5.46 13.97; Si23 7.47 5.59 13.88; Si24 11.06 5.60 13.83; Si27 7.56 9.11 14.05; Si28 11.16 9.50 14.00; Pb145 7.63 7.21 16.09", "saddle 6": "Si6 3.19 3.72 15.51; Si7 8.33 3.71 14.63; Si8 10.59 3.95 15.24; Si10 2.74 7.45 14.72; Si11 11.48 5.71 16.83; Si12 10.83 7.28 15.21; Si22 3.63 5.46 13.97; Si23 7.53 5.66 13.83; Si24 11.04 5.61 13.66; Si27 7.57 9.15 14.02; Si28 11.13 9.34 14.09; Pb145 8.03 7.26 16.01", "the path's end": "Si6 3.17 3.73 15.51; Si7 8.27 3.73 14.65; Si8 10.55 3.84 15.28; Si10 2.73 7.46 14.70; Si11 12.00 5.59 15.99; Si12 10.54 7.30 15.29; Si22 3.62 5.47 13.96; Si23 7.44 5.70 13.90; Si24 11.14 5.57 13.72; Si27 7.52 9.20 13.98; Si28 11.12 9.26 14.09; Pb145 7.86 7.40 16.01"}, "notes_on_the_results": {"doubts": ["The single point of saddle 2 has a force of 0.25 eV/Å, where the run that made its structure had 0.01. That run had no spin, and the single point has moments.", "The single point of saddle 5 has a force of 0.25 eV/Å, where the run that made its structure had 0.02. That run had no spin, and the single point has moments.", "The single point of saddle 6 has a force of 0.10 eV/Å, where the run that made its structure had 0.02."]}, "run_times": ["relaxations with the learned potential PET-MAD and D3(BJ), 5 runs (145 atoms): 67 to 281 s each on 8 vCPUs (AMD EPYC, Intel Xeon).", "r²SCAN+rVV10 relaxation in our DFT code, with the learned potential PET-MAD choosing the steps, 7 runs (145 atoms): 63 to 236 s each on 16 vCPUs (AMD EPYC, Intel Xeon).", "r²SCAN+rVV10 single point in our DFT code, with a search for lower electronic states, 20 runs (145 atoms): 115 to 573 s each on 16 vCPUs (AMD EPYC, Intel Xeon).", "search for the step's paths with the learned potential PET-MAD and D3(BJ) (145 atoms): 4,972 s on 16 vCPUs (Intel Xeon).", "r²SCAN+rVV10 search for saddles and their ends in our DFT code, with the learned potential PET-MAD choosing the steps, 2 runs (145 atoms): 11,996 to 30,646 s each on 16 vCPUs (AMD EPYC).", "rev-vdW-DF2 single point in our DFT code, with a search for lower electronic states (145 atoms): 87 s on 16 vCPUs (AMD EPYC).", "RPBE single point in our DFT code, with a search for lower electronic states (145 atoms): 73 s on 16 vCPUs (AMD EPYC).", "HSE06-D3(BJ) single point in our DFT code, with a search for lower electronic states (145 atoms): 649 s on 16 vCPUs (Intel Xeon).", "rev-vdW-DF2 single points on 7 structures in our DFT code, with a search for lower electronic states (145 atoms): 1,166 s on 16 vCPUs (Intel Xeon).", "RPBE single points on 7 structures in our DFT code, with a search for lower electronic states (145 atoms): 1,143 s on 16 vCPUs (Intel Xeon).", "HSE06-D3(BJ) single points on 7 structures in our DFT code, with a search for lower electronic states (145 atoms): 4,766 s on 16 vCPUs (Intel Xeon).", "r²SCAN+rVV10 force constants by finite differences in our DFT code, 8 runs (145 atoms): 356 to 886 s each on 16 vCPUs (AMD EPYC, Intel Xeon)."]}